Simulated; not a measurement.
{"formula": "La2RhPt3Si4", "space_group": "P-4m2", "property": "relaxed structure and formation energy", "method": {"name": "r²SCAN", "program": "dft", "known_error": "On alloys and other crystals with few anions or none in our tests, it missed measured formation enthalpies by 0.05 eV per atom and volumes by 1.5% on average. Its competing phases and elements may have used any of our builds. Put on one zero, their energies agreed within 0.13 meV per atom in nine of ten, but about one magnetic run in fifty ended in another state."}, "notes": ["A learned potential took the relaxation's first steps, and DFT finished it. No distortion of lower symmetry was looked for, except any that an order of spins or orbitals brings, so the crystal may be unstable against one.", "The values with spin–orbit coupling rest on a further run, with no atom moved and the spins started along c. All the others leave it out.", "The hull is built from a list of measured and predicted phases of these elements, in the same method. Most of those were relaxed by a learned potential and then loosely by DFT, which in a few left the potential's cell as it was.", "In our tests the cohesive energies of 22 transition metals missed by 0.4 eV per atom on average, and a compound carries its elements' errors in proportion.", "The states at the Fermi level are averaged over about 0.1 eV.", "A label such as Pt1 counts that element's sites, in the structure's order.", "The formation energy is relative to double hcp La, fcc Rh, fcc Pt and diamond Si.", "Our list of phases has no other structure of this formula, so none was compared."], "caution": "Some of these results are doubtful; see the notes after them.", "structure": {"cell": {"a": 4.244, "c": 10.016}, "sites": [["La", "2g", 0, 0.5, 0.256], ["Rh", "1a", 0, 0, 0], ["Pt", "1b", 0.5, 0.5, 0], ["Pt", "2g", 0, 0.5, 0.6219], ["Si", "1c", 0.5, 0.5, 0.5], ["Si", "1d", 0, 0, 0.5], ["Si", "2g", 0, 0.5, 0.8717]], "relaxed_in": "r²SCAN", "before_relaxation": {"source": "a calculated one from the Alexandria database", "space_group": "P-4m2", "cell": {"a": 4.27, "c": 10.001}, "sites": [["La", "2g", 0, 0.5, 0.2556], ["Rh", "1a", 0, 0, 0], ["Pt", "1b", 0.5, 0.5, 0], ["Pt", "2g", 0, 0.5, 0.6222], ["Si", "1c", 0.5, 0.5, 0.5], ["Si", "1d", 0, 0, 0.5], ["Si", "2g", 0, 0.5, 0.8714]]}}, "values": {"formation_energy_eV_per_atom": -1.184, "energy_above_hull_meV_per_atom": 0, "cohesive_energy_eV_per_atom": 6.09, "band_gap_eV": 0.0, "states_at_fermi_level_per_eV_per_atom": 0.49, "unenhanced_sommerfeld_coefficient_mJ_per_K2_per_mol_of_atoms": 1.15, "density_g_per_cm3": 9.92, "volume_Å3_per_atom": 18.04, "magnetic_order": "ferromagnetic", "kind_of_order_is_decided_in_this_method": false, "net_moment_μB_per_formula_unit": 0.36, "formation_energy_with_spin_orbit_eV_per_atom": -1.18, "band_gap_with_spin_orbit_eV": 0.0, "states_at_fermi_level_with_spin_orbit_per_eV_per_atom": 0.47, "dimensions_of_bonding": 3, "is_polar": false, "nearest_neighbours_Å": {"Pt–Si": 2.45, "Rh–Si": 2.48, "La–Si": 3.24}, "neighbours": {"La": "8 Si (4 at 3.24 and 4 at 3.26 Å), 6 Pt (4 at 3.24 and 2 at 3.33 Å) and 2 Rh at 3.33 Å [1 more Si at 3.85 Å]", "Rh": "4 Si at 2.48 Å, 4 Pt at 3.00 Å and 4 La at 3.33 Å", "Pt1": "4 Si at 2.48 Å, 4 Rh at 3.00 Å and 4 La at 3.33 Å", "Pt2": "5 Si (4 at 2.45 and 1 at 2.50 Å) and 4 La at 3.24 Å", "Si1 and Si2": "4 Pt at 2.45 Å, 4 Si at 3.00 Å and 4 La at 3.24 Å", "Si3": "2 Rh at 2.48 Å, 3 Pt (2 at 2.48 and 1 at 2.50 Å) and 4 La at 3.26 Å [1 more La at 3.85 Å]"}, "shortest_distances_of_other_pairs_Å": {"Pt–Pt": 3.87}, "lowest_mixture_of_other_formulas": [{"formula": "LaPt2Si2", "space_group": "P4/nmm", "share_of_atoms": 0.75, "formation_energy_eV_per_atom": -1.189, "structure_is_from": "the Materials Project"}, {"formula": "LaRh2Si2", "space_group": "I4/mmm", "share_of_atoms": 0.25, "formation_energy_eV_per_atom": -1.129, "structure_is_from": "the Materials Project"}], "energy_above_that_mixture_meV_per_atom": -11}, "notes_on_the_results": {"notes": ["The relaxed crystal is itself among the listed phases, one from Alexandria.", "The magnetic order is undecided, since the lowest states are too close to rank with confidence. DFT often gives a metal weak moments that the real one lacks, so this one's may not be real."]}, "run_times": {"relaxation_and_ground_state": ["The learned potential PET-MAD, first guess at the structure, which DFT may not use (10 atoms): 16 s on 4 vCPUs (AMD EPYC).", "r²SCAN single point, 6 runs (10 atoms): from 7 s (196 k-points, light settings) to 16 s (216 k-points, spin-polarised, light settings) on 4 vCPUs (AMD EPYC), summing to 76 s.", "r²SCAN single point, 8 runs (spin-polarised): from 13 s (10 atoms, 486 k-points) to 32 s (20 atoms, 128 k-points, light settings) on 16 vCPUs (AMD EPYC), summing to 2.7 min.", "r²SCAN relaxation, 2 runs (10 atoms, spin-polarised): 19 s (216 k-points, 5 steps) and 26 s (486 k-points, 4 steps) on 16 vCPUs (AMD EPYC).", "r²SCAN single point with band energies (10 atoms, 512 k-points, bands at 126 k-points, spin-polarised): 25 s on 16 vCPUs (AMD EPYC).", "r²SCAN single point with density of states (10 atoms, 147 k-points, 1,176-point k-mesh for the density of states, spin-polarised): 16 s on 16 vCPUs (AMD EPYC).", "r²SCAN+SOC single point with density of states (10 atoms, 147 k-points, 1,176-point k-mesh for the density of states): 40 s on 16 vCPUs (AMD EPYC).", "Together these used 83 vCPU-minutes."]}}